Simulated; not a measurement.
{"property": "migration barrier, by several methods", "host": "BAs", "host_structure": "zinc-blende", "defect": "interstitial He", "charge": 0, "unpaired_electrons": 0, "definition": "The highest point of the lowest path that was found on which the guest can travel without end in at least one direction, counted from the defect's lowest form (a form is a relaxed local minimum), at a fixed charge and spin. As for diffusion in equilibrium, the path needn't pass through that form, though a guest that starts there has to get out of it first. The guest may take a host atom's site while that atom stays beside it (within 3.3 Å for the lowest form, unless the path has a lower one, and about 4.7 Å on the way, or 0.3 Å more in the larger cell). It leaves out the energy to form the defect, and any trapping at others. That path is r²SCAN's, for travel in all three dimensions. Only this charge was tried. It needn't be the stable one at a given Fermi level.", "in_every_method": "The structures are r²SCAN's, in fixed supercells on the host's r²SCAN lattice, and the other methods' values are at those. A method shares the doubts of those that it builds on. There is no zero-point, thermal or spin–orbit term, and the two functionals have no added dispersion term. The values are for supercells with no spin polarisation, and a state with opposite moments on two parts of the defect can be lower.", "check_against_measurements": "Only the two functionals were set against measurements of anything like this defect. The search can miss a lower form or path, which no later method would mend, and a measured barrier can include trapping or be along a harder direction.", "methods": [{"method": "r²SCAN", "program": "dft", "how": "Plane-wave PAW DFT, on the host's r²SCAN lattice, with the supercell fixed and all atoms free. Forms were relaxed from many starts and joined by climbing-image elastic bands, in r²SCAN at 420 eV, in 64 sites with 2×2×2 k-points. The search then went on from its low forms and hops in 216 sites with one mean-value k-point. In all it took 38 relaxations and 11 bands in r²SCAN. r²SCAN's barrier is from single points on the deciding structures, at 520 eV with 2×2×2 k-points. Those runs were made earlier, and aren't among the times below.", "known_error": "It missed 10 loosely measured barriers of interstitials, most in nitrides, by 0.43 eV on average (at worst 1.15 too low).", "barrier_eV": 1.27}, {"method": "HSE06", "program": "dft", "how": "r²SCAN's value, plus the change from r²SCAN to HSE06 in self-consistent single points, in 64 sites at 520 eV with 2×2×2 k-points.", "known_error": "With its own structures it did about as well as r²SCAN on those.", "barrier_eV": 1.26}, {"method": "RPA+ on r²SCAN's orbitals", "program": "dft", "how": "r²SCAN's value, plus the change from r²SCAN to exact exchange with random-phase correlation and a local short-range correction, evaluated once on r²SCAN's orbitals. That is for the whole cell of 64 sites at 500 eV, without the cores' correlation, at the one k-point (½, ½, 0).", "known_error": "It wasn't checked on this sort of defect, and was no nearer than r²SCAN to other guests' measured barriers. Another k-point moved its change by up to 0.24 eV in a test with a small gap, and by 0.03 or less in four others.", "barrier_eV": 1.28, "each_run_with_its_scf": ["9.0 minutes on 32 vCPUs, with 18 GiB", "13.2 minutes on 32 vCPUs, with 18 GiB"]}, {"method": "RPA+ on HSE06's orbitals", "program": "dft", "how": "HSE06's value, plus the change from HSE06 to exact exchange with random-phase correlation and a local short-range correction, evaluated once on HSE06's orbitals. That is for the whole cell of 64 sites at 500 eV, without the cores' correlation, at the one k-point (½, ½, 0).", "known_error": "It wasn't checked on this sort of defect, and was no nearer than r²SCAN to other guests' measured barriers. Other k-points moved its change by up to 0.05 eV in five hops in Si and Ge.", "barrier_eV": 1.28, "each_run_with_its_scf": ["13.1 minutes on 32 vCPUs, with 21 GiB", "14.6 minutes on 32 vCPUs, with 21 GiB"]}, {"method": "CCSD(T) embedded in RPA+", "program": "dft", "how": "The value in RPA+ on HSE06's orbitals, plus the change when coupled cluster with singles, doubles and perturbative triples replaces it for 56 electrons on and around 1 He, 4 B and 3 As, in the same cell and at the same k-point. It keeps about 8 to 11 virtual natural orbitals for each occupied one, with an MP2 correction for more. The rest of the crystal stays in RPA+.", "known_error": "It wasn't checked on this sort of defect, and was no nearer than r²SCAN to other guests' measured barriers. A larger region or more virtual orbitals moved it by up to 0.03 eV in five simple closed-shell hops.", "doubts": ["Some of these results are doubtful; see the notes after them."], "barrier_eV": 1.29, "each_run_with_its_scf_and_rpa": ["36.3 minutes on 32 vCPUs, with 31 GiB", "35.4 minutes on 32 vCPUs, with 31 GiB"], "notes_on_the_results": {"doubts": ["The region's orbitals weren't clearly set apart from the rest in both structures, so the two regions may not be alike."]}}], "warnings_in_those_runs": {"correlation_precision": "With these settings, the correlated method runs partly below double precision."}, "structures": {"about": "r²SCAN's places in the smaller cell, in Å, of the atoms near the change, at the minimum and then at the saddle, where like atoms are paired by nearness. The saddle needn't lie beside the minimum, so the arrows needn't show a single hop, and an atom's periodic image may be nearer to the guest than the place that is shown. A star marks CCSD(T)'s region.", "unit_cell_ang": [[4.784, 0.0, 0.0], [0.0, 4.784, 0.0], [0.0, 0.0, 4.784]], "supercell_ang": [[0.0, 0.0, 9.568], [9.568, 0.0, 0.0], [0.0, 9.568, 0.0]], "atoms": ["He* 0.00 0.00 0.00 → -0.62 0.62 0.62", "B* 1.22 1.22 1.22 → 1.25 1.23 1.23", "B* -1.22 1.22 -1.22 → -1.23 1.23 -1.25", "B* -1.22 -1.22 1.22 → -1.23 -1.25 1.23", "As* 0.00 0.00 2.42 → 0.05 -0.05 2.47", "As* -2.42 0.00 0.00 → -2.47 -0.05 -0.05", "As* 0.00 2.42 0.00 → 0.05 2.47 -0.05", "B* 1.22 -1.22 -1.22 → 1.18 -1.18 -1.18", "As 0.00 0.00 -2.42 → -0.01 0.01 -2.39", "As 0.00 -2.42 0.00 → -0.01 -2.40 0.01", "As 2.42 0.00 0.00 → 2.40 0.01 0.01", "As -2.39 2.39 2.39 → -2.37 2.37 2.37", "B -3.60 1.20 1.20 → -3.60 1.18 1.18", "B -1.20 3.60 1.20 → -1.18 3.60 1.18", "B -1.20 1.20 3.60 → -1.18 1.18 3.60"]}, "run_times": ["r²SCAN single point, in the DFT code, 2 runs (65 atoms): 14 to 17 s each on 16 vCPUs (AMD EPYC).", "HSE06 single point, in the DFT code, 2 runs (65 atoms): 130 to 132 s each on 16 vCPUs (AMD EPYC).", "RPA+ single point on r²SCAN's orbitals, in the DFT code, 2 runs (65 atoms): 543 to 797 s each on 32 vCPUs (AMD EPYC).", "RPA+ single point on HSE06's orbitals, in the DFT code, 2 runs (65 atoms): 789 to 875 s each on 32 vCPUs (AMD EPYC).", "CCSD(T) within RPA+ single point on HSE06's orbitals, in the DFT code, 2 runs (65 atoms): 2,122 to 2,178 s each on 32 vCPUs (AMD EPYC)."]}